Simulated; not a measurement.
{"formula": "HoCo3B2", "space_group": "P6/mmm", "property": "relaxed structure and formation energy", "method": {"name": "r²SCAN", "program": "our DFT code", "known_error": "On magnetic metals in our tests, it missed measured formation enthalpies by 0.08 eV per atom and volumes by 2% on average. Its competing phases and elements may have used one too. Put on one zero, their energies agreed within 0.13 meV per atom in nine of ten, but about one magnetic run in fifty ended in another state."}, "notes": ["A learned potential took the relaxation's first steps, and DFT finished it. No distortion of lower symmetry was looked for, except any that an order of spins or orbitals brings, so the crystal may be unstable against one.", "The hull is built from a list of measured and predicted phases of these elements, in the same method. Most of those were relaxed by a learned potential and then loosely by DFT, which in a few left the potential's cell as it was.", "The states at the Fermi level are averaged over about 0.1 eV.", "The formation energy is relative to hcp Ho (taken without spin, though weak 5d moments would lower it by about 20 meV per atom), ferromagnetic fcc Co (lower in r²SCAN than its usual form) and α-rhombohedral B.", "Our list of phases has no other structure of this formula, so none was compared.", "Ho is calculated as trivalent, with its 4f electrons held in the core, so their moment and levels are left out. Its PAW file is pslibrary's, regenerated with an added f projector that was set by agreement with VASP.", "Holding 4f in the core leaves false steps in formation energy from one lanthanide to the next. The energy above the hull mostly cancels these steps. r²SCAN puts the magnetic metals Cr, Fe and Co too low in energy beside many of their compounds, so one that has been made can seem unstable, most of all where that element is among its competing phases. In our tests, the formation energies of CoSb, Co₂P, Zr₂Co, HfCo₂, FeGe, FeSi and Cr₃Si lay about 0.1 to 0.2 eV per atom above measured ones, but those of Pt's alloys with Cr or Fe (CrPt₃, FePt, FePt₃ and Fe₃Pt) lay about as far below. A frozen 4f shell overstates the lanthanides' contraction. In our r²SCAN tests against measured cells, insulators' volumes were typically 2% too large with Pr or Nd and 1 to 2% too small with Dy to Tm, against 0.5% too large with Y, La or Lu.", "r²SCAN can give a metal moments that are too large, or that the real one lacks, and can choose the wrong order."], "values": {"formation_energy_eV_per_atom": -0.445, "energy_above_hull_meV_per_atom": 15, "band_gap_eV": 0.0, "states_at_fermi_level_per_eV_per_atom": 0.32, "unenhanced_sommerfeld_coefficient_mJ_per_K2_per_mol_of_atoms": 0.75, "density_g_per_cm3": 9.46, "volume_Å3_per_atom": 10.63, "magnetic_order_without_4f_moments": "antiferromagnetic", "kind_of_order_is_decided_in_this_method": true, "net_moment_without_4f_moments_μB_per_formula_unit": 0.0, "dimensions_of_bonding": 3, "is_polar": false, "nearest_neighbours_Å": {"Co–B": 2.06, "Ho–B": 2.89}, "neighbours": {"Ho": "6 B at 2.89 Å, 12 Co at 2.90 Å and 2 Ho at 2.94 Å", "Co": "4 B at 2.06 Å, 4 Co at 2.50 Å and 4 Ho at 2.90 Å", "B": "6 Co at 2.06 Å and 3 Ho at 2.89 Å [BCo₆Ho₃ tricapped trigonal prism]"}, "lowest_mixture_of_other_formulas": [{"formula": "HoCo2B2", "space_group": "I4/mmm", "share_of_atoms": 0.833, "formation_energy_eV_per_atom": -0.551, "structure_is_from": "the Materials Project"}, {"formula": "Co", "share_of_atoms": 0.167}], "energy_above_that_mixture_meV_per_atom": 15}, "measured": ["Measured at an unlisted temperature: a = 5.018 Å and c = 3.023 Å (Niihara and Yajima, Bulletin of the Chemical Society of Japan, 1973; COD 1510619). The relaxed volume is 3.3% smaller.", "The measured Curie temperature of its Ho atoms is 11.8 K, by magnetic measurements (Zheng et al., AIP Advances, 2018). The calculation holds the 4f electrons of Ho in the core, and so leaves out their moments.", "Measured: volume 10.99 Å³/atom (diffraction)."], "structure": {"cell": {"a": 5.008, "c": 2.935}, "sites": [["Ho", "1a", 0, 0, 0], ["Co", "3g", 0.5, 0, 0.5], ["B", "2c", "1/3", "2/3", 0]], "relaxed_in": "r²SCAN", "before_relaxation": {"source": "a measured one from the Crystallography Open Database", "space_group": "P6/mmm", "cell": {"a": 5.018, "c": 3.023}, "sites": [["Ho", "1a", 0, 0, 0], ["Co", "3g", 0.5, 0, 0.5], ["B", "2c", "1/3", "2/3", 0]]}}, "notes_on_the_results": {"notes": ["The relaxed crystal is itself among the listed phases, one from the Materials Project, and the Materials Project or the COD lists a sample in its space group."]}, "run_times": {"relaxation_and_ground_state": ["Our DFT code, r²SCAN single point, 7 runs (6 atoms): from 7 s (200 k-points, spin-polarised) to 19 s (1,700 k-points, spin-polarised) on 4 vCPUs (AMD EPYC), summing to 83 s.", "Our DFT code, r²SCAN single point, 3 runs (12 atoms, spin-polarised): from 13 s (416 k-points, light settings) to 23 s (850 k-points) on 16 vCPUs (AMD EPYC), summing to 49 s.", "Our DFT code, r²SCAN relaxation (6 atoms, 768 k-points, spin-polarised, 6 steps): 25 s on 4 vCPUs (AMD EPYC).", "Our DFT code, r²SCAN relaxation (12 atoms, 850 k-points, spin-polarised, 5 steps): 34 s on 16 vCPUs (AMD EPYC).", "Our DFT code, r²SCAN single point (12 atoms, 448 k-points, spin-polarised, light settings): 32 s on 4 vCPUs (AMD EPYC).", "Our DFT code, r²SCAN single point, 2 runs (12 atoms, spin-polarised, light settings): 23 s (512 k-points) and 24 s (448 k-points) on 16 vCPUs (AMD EPYC).", "Our DFT code, r²SCAN single point with band energies (12 atoms, 850 k-points, bands at 308 k-points, spin-polarised): 45 s on 16 vCPUs (AMD EPYC).", "Together these used 56 vCPU-minutes."]}}